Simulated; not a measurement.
{"formula": "C9H13NO3S2", "space_group": "Pmn2_1", "property": "orbital make-up of the electronic states", "method": {"name": "r²SCAN+rVV10, with Löwdin's projections of the states", "program": "our DFT code", "known_error": "In our tests on 61 crystals, our DFT code and VASP agreed within 0.05 eV on a centre and 1 point on a share nine times in ten, but another choice of orbitals often changes a share by 10 to 60% of itself, and typically moves a centre by 0.1 eV, or by 0.3 for an early metal's d and 0.7 for a metal's p."}, "notes": ["Our DFT code projects the states on free atoms' orbitals, made orthogonal by Löwdin's method, and our own script averages over energy, so counts and shares are approximate.", "A shell's centre is the mean energy of the middle 80% of its filled states, over all its element's atoms, and its marks are the means around their 10% and 90% points. Its count includes its share of the bonds, so a formally empty shell has one too.", "What a shell has below the lowest energy that is counted, as in the 2s bands of N, O and F, is left out, so its count can be short.", "Energies are from the valence-band top, and states are counted down to −12 eV. A shell may have gaps between its marks, so its centre is a mean and needn't be a level. Weight in a distant band can pull a mark far out, and the centre too.", "The shares of the highest filled and the lowest empty state are means over any states that are degenerate with them. Those within 0.3 eV can differ, since a flatter band nearby can outweigh that state.", "The rest of the states lies in shells that aren't named, such as most elements' outer s, or in no orbital, as between the atoms.", "The remaining notes are on the crystal's structure and ground state.", "In a crystal of molecules, the gap in r²SCAN+rVV10 was typically 35 to 45% narrower than by G₀W₀ in our tests."], "structure": {"cell": {"a": 8.968, "b": 5.531, "c": 10.349}, "sites": [["C", "2a", 0, 0.0573, 0], ["C", "2a", 0, 0.3438, 0.2202], ["C", "2a", 0, 0.7562, 0.3026], ["C", "4b", 0.134, 0.1328, 0.0547], ["C", "4b", 0.1349, 0.2769, 0.1646], ["C", "4b", 0.1347, 0.4453, 0.4222], ["H", "2a", 0, 0.8601, 0.392], ["H", "4b", 0.1006, 0.7909, 0.247], ["H", "4b", 0.1185, 0.5432, 0.5121], ["H", "4b", 0.1405, 0.2525, 0.4415], ["H", "4b", 0.2341, 0.5095, 0.3731], ["H", "4b", 0.2408, 0.33, 0.2058], ["H", "4b", 0.2394, 0.0749, 0.0144], ["O", "2a", 0, 0.9449, 0.602], ["O", "4b", 0.136, 0.2518, 0.7255], ["N", "2a", 0, 0.4936, 0.3401], ["S", "2a", 0, 0.1103, 0.7125], ["S", "2a", 0, 0.8545, 0.8677]], "relaxed_in": "r²SCAN+rVV10", "starting_structure": "a measured one from the Crystallography Open Database"}, "values": {"filled_shells": {"C 2p": {"electrons_per_atom": 2.9, "centre_eV": -4.96, "lower_mark_eV": -8.9, "upper_mark_eV": -1.5}, "H 1s": {"electrons_per_atom": 0.7, "centre_eV": -5.57, "lower_mark_eV": -9.7, "upper_mark_eV": -3.6}, "O 2p": {"electrons_per_atom": 4.9, "centre_eV": -2.95, "lower_mark_eV": -6.6, "upper_mark_eV": -0.6}, "N 2p": {"electrons_per_atom": 2.5, "centre_eV": -6.49, "lower_mark_eV": -9.2, "upper_mark_eV": -3.8}, "S 3p": {"electrons_per_atom": 2.9, "centre_eV": -3.13, "lower_mark_eV": -7.6, "upper_mark_eV": -0.1}}, "shares_within_0.3_eV_of_the_valence_band_top_percent": {"S 3p": 76, "O 2p": 18, "C 2p": 4, "the rest": 2}, "shares_within_0.3_eV_of_the_conduction_band_bottom_percent": {"C 2p": 68, "S 3p": 11, "O 2p": 6, "H 1s": 1, "the rest": 14}, "shares_of_the_highest_filled_state_percent": {"S 3p": 76, "O 2p": 17, "C 2p": 5, "the rest": 2}, "shares_of_the_lowest_empty_state_percent": {"C 2p": 70, "S 3p": 9, "O 2p": 4, "H 1s": 3, "the rest": 14}}, "ground_state": {"method": "r²SCAN+rVV10", "program": "our DFT code", "energy_above_hull_meV_per_atom": 193, "magnetic_order": "none"}, "run_times": {"this_property": ["Our DFT code, r²SCAN+rVV10 single point with density of states (56 atoms, 45 k-points, 420-point k-mesh for the density of states): 3.5 min on 16 vCPUs (Intel Xeon)."]}}